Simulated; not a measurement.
{"formula": "Mo3Sb7", "space_group": "Im-3m", "property": "sound speeds, the Debye temperature, and rough estimates of the thermal conductivity", "method": {"name": "Christoffel's equation for sound, starting from the crystal as relaxed in vdW-DF-cx", "program": "VASP 6.6.1", "run_in": "vdW-DF-cx", "by_quantity": ["Debye temperature, longitudinal speed of sound, transverse speed of sound: vdW-DF-cx, from the elastic constants"], "in_general": "The elastic constants, from strained cells in the ground state's own method, give the speeds and the Debye temperature. Cahill's model gives the conductivity of a glass, and Slack's formula a rough one for the crystal, with no scattering calculated and the anharmonicity guessed from Poisson's ratio. In our test on 51 measured crystals, with r²SCAN's elastic constants, Slack's was typically off by a factor of 2.6, either way. The ground state's own program gives the stresses. Our own scripts fit the elastic constants to them, and apply the published formulas."}, "values": {"longitudinal_sound_speed_of_a_polycrystal_in_km/s": 4.75, "shear_sound_speed_of_a_polycrystal_in_km/s": 2.57, "Debye_mean_of_the_sound_speeds_in_km/s": 2.86, "highest_sound_speed_in_any_direction_in_km/s": 4.88, "lowest_sound_speed_in_any_direction_in_km/s": 2.32, "acoustic_impedance_of_a_polycrystal_in_MRayl": 41.1, "Debye_temperature_from_the_elastic_constants_in_K": 304, "least_lattice_thermal_conductivity_at_300_K_by_Cahill's_model_in_W/(m_K)": 0.65, "lattice_thermal_conductivity_at_300_K_by_Slack's_formula_in_W/(m_K)": null}, "structure": {"cell": {"a": 9.568}, "sites": [["Mo", "12e", 0.3425, 0, 0], ["Sb", "12d", 0.25, 0, 0.5], ["Sb", "16f", 0.1613, 0.1613, 0.1613]], "relaxed_in": "vdW-DF-cx", "starting_structure": "a calculated one from the Alexandria database"}, "notes_on_the_results": {"notes": ["Sound, from the elastic constants by VASP's vdW-DF-cx: in a polycrystal 4.75 km/s lengthwise and 2.57 in shear, from a bulk modulus of 119 GPa, a shear modulus of 57.0 GPa and a density of 8.65 g/cm³. Its acoustic impedance is 41.1 MRayl.", "The three waves' speeds in km/s are 4.58, 2.74 and 2.74 along a. Over all directions they range from 2.32 to 4.88.", "Debye temperature: 304 K, from a mean speed of 2.86 km/s, which is over the single crystal's directions and weights the slowest waves most.", "Cahill's model gives 0.65 W/(m K) at 300 K for the conductivity that its lattice would have as a glass, which is roughly the least that it could have.", "In vdW-DF-cx it is a metal, whose electrons carry and scatter heat, so Slack's estimate is left out."]}, "run_times": {"this_calculation": ["The learned potential PET-OMat, finite-difference Hessian to precondition DFT's relaxation, 2 runs (20 atoms): 12 to 13 s each on 4 vCPUs (AMD EPYC).", "VASP, vdW-DF-cx relaxation in a fixed cell for the elastic constants, 2 runs (20 atoms, 7×7×7 k-mesh): 44 min (4 steps) and 47 min (6 steps) on 32 vCPUs (AMD EPYC).", "Together these used 48 vCPU-hours."]}}